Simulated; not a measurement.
{"formula": "Nd2TeS2", "space_group": "P-3m1", "property": "infrared spectrum", "method": {"name": "r²SCAN+rVV10, from the harmonic vibrations at Γ and the Born charges, with the response to a field in r²SCAN", "program": "our DFT code", "known_error": "In our tests of r²SCAN on 200 measured infrared and Raman lines of 41 crystals, half of the frequencies were within 1.6% and nine in ten within 7%, soft ones worst, but no intensity was compared with a measurement; none of those tests used our PAW files with 4f in the core."}, "notes": ["By symmetry, the optical modes are 2A1g + 2Eg, seen in Raman spectra alone; and 2A2u + 2Eu, seen in infrared spectra alone.", "Only a few kinds of bond are examined in naming a mode's motion, so it may also stretch others.", "The lines are at their harmonic, transverse frequencies. Stability away from Γ wasn't calculated. Intensities are areas, averaged over directions and for a mole of the formula as it's written. A relative one has the largest as 100, and is null where symmetry forbids the line. Brackets give the direction of the field that is absorbed. Only the main shares of the kinetic energy are given.", "The values leave out spin–orbit coupling.", "The remaining notes are on the crystal's structure and ground state.", "Nd is calculated as trivalent, with its 4f electrons held in the core, so their moment and levels are left out. Its PAW file is pslibrary's, regenerated with an added f projector that was set by agreement with VASP.", "The gap in r²SCAN+rVV10 is typically 20 to 30% too narrow, by our tests.", "The ground state's values with spin–orbit coupling are our DFT code's without it, plus the changes that VASP finds in r²SCAN, since our DFT code can't add it with our PAW files that hold 4f electrons in the core."], "structure": {"cell": {"a": 4.629, "c": 7.744}, "sites": [["Nd", "2d", "1/3", "2/3", 0.2662], ["Te", "1a", 0, 0, 0], ["S", "2d", "1/3", "2/3", 0.6353]], "relaxed_in": "r²SCAN+rVV10", "starting_structure": "a measured one from the Crystallography Open Database"}, "values": {"infrared_active_lines": 4, "strongest_line_cm-1": 246, "its_intensity_km_per_mol": 1352, "total_intensity_km_per_mol": 2190, "highest_polar_longitudinal_frequency_cm-1": 310, "lines": [{"frequency_cm-1": 76, "symmetry": "Eg", "relative_intensity": null, "raman_active": true, "kinetic_energy": "Nd 91%"}, {"frequency_cm-1": 89, "symmetry": "Eu (⊥ c)", "relative_intensity": 15, "raman_active": false, "kinetic_energy": "Te 73%, Nd 24%"}, {"frequency_cm-1": 117, "symmetry": "A2u (∥ c)", "relative_intensity": 12, "raman_active": false, "kinetic_energy": "Te 70%, Nd 30%"}, {"frequency_cm-1": 134, "symmetry": "A1g", "relative_intensity": null, "raman_active": true, "kinetic_energy": "Nd 100%"}, {"frequency_cm-1": 232, "symmetry": "A2u (∥ c)", "relative_intensity": 35, "raman_active": false, "kinetic_energy": "S 87%", "motion": "stretches Nd–S"}, {"frequency_cm-1": 246, "symmetry": "Eu (⊥ c)", "relative_intensity": 100, "raman_active": false, "kinetic_energy": "S 84%, Nd 16%", "motion": "stretches Nd–S"}, {"frequency_cm-1": 249, "symmetry": "A1g", "relative_intensity": null, "raman_active": true, "kinetic_energy": "S 100%", "motion": "stretches Nd–S"}, {"frequency_cm-1": 275, "symmetry": "Eg", "relative_intensity": null, "raman_active": true, "kinetic_energy": "S 91%", "motion": "stretches Nd–S"}]}, "ground_state": {"method": "r²SCAN+rVV10", "program": "our DFT code", "energy_above_hull_meV_per_atom": 2, "magnetic_order_without_4f_moments": "none"}, "notes_on_the_results": {"notes": ["The Born charges, as means over directions and each element's atoms, are 4.03 for Nd, −2.57 for Te and −2.74 for S."]}, "run_times": {"this_property": ["Our DFT code, r²SCAN+rVV10 finite-difference Γ-point phonons with their ground state (5 atoms, 144 k-points): 49 s on 16 vCPUs (AMD EPYC).", "Our DFT code, r²SCAN DFPT permittivity and Born charges with their ground state (5 atoms, 144 k-points, 144-point k-mesh for the field's response in a reduced basis, 864-point k-mesh for the sum of the electric susceptibility): 1.8 min on 4 vCPUs (AMD EPYC).", "Together these used 20 vCPU-minutes."]}}